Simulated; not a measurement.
{"reaction": "Mo(EtCp)(CO)2(NO) + H2 → MoH(CO)2(NO) + EtCpH", "what": "Exchange of EtCp in dicarbonyl(ethylcyclopentadienyl)(nitrosyl)molybdenum with H2, in the gas", "ligands": {"EtCp": "ethylcyclopentadienyl", "CO": "carbonyl", "NO": "nitrosyl"}, "about": "Each species is calculated as one uncharged molecule in vacuum, in its lowest form found, whatever its form in a real solid, liquid or vapour. Molecules are chosen to fill series, and some have never been made.", "method": {"program": "The DFT code, in Gaussian basis sets, with all electrons and scalar relativity (X2C).", "structures": "Shapes, conformers and spins were searched with the learned potential OrbMol-v2. The lowest few of each spin were then relaxed in PBE0-D3(BJ), which also gave the harmonic vibrations. That used x2c-TZVPPall on C and H, and the energies' basis on other atoms.", "energies": "Single points on those structures, each with a search for lower electronic states, in x2c-TZVPPall (quadruple zeta from K on) with added diffuse functions, and with no counterpoise correction. Open shells are unrestricted, and so is a singlet where that lowers it. Each species has the spin that is lowest in ωB97M-V, which is the main method. ωB97M(2) is a double hybrid. Its second-order term can fail badly for a partly filled d shell, above all in the first row.", "CCSD(T)": "On restricted Hartree–Fock orbitals, in x2c-TZVPPall, plus MP2's change on going to x2c-QZVPPall with added diffuse functions. Hf to Hg instead have cc-pwCVTZ-PP and cc-pwCVQZ-PP, with core potentials. The valence is correlated, with any shells just under it, and the rest is frozen. It isn't extrapolated to a complete basis.", "thermal_terms": "An ideal gas at 1 bar, of rigid rotors with PBE0-D3(BJ)'s unscaled harmonic vibrations. The entropy of modes under about 100 cm⁻¹ is damped by Grimme's formula. Only one conformer counts, so entropies and free energies of floppy molecules are rough. All the methods share these terms, and the spin–orbit shift.", "charges_and_bond_orders": "Intrinsic charges and spin populations come from the DFT code's own form of intrinsic atomic orbitals, and bond orders are Wiberg–Mayer indices in similar orbitals.", "spin_orbit_coupling": "Its shift is that of self-consistent two-component PBE0, in a triple-zeta basis with spin–orbit core potentials on heavy atoms. A light degenerate radical has its first-order lowering instead, and a free F, Cl or Br atom has its hydride's shift plus that lowering (an atom's from the DFT code's built-in PBE atom)."}, "check_against_measurements": "This reaction counts as unchecked, as the check had too few cases like it. On 30 measured exchange enthalpies (nearly all the mean, per ligand, of replacing all of a centre's halides, methyls or hydrides with HF or water), ωB97M-V is off by a mean of 5 kJ/mol (11%), and passes the marks that were set beforehand.", "check_of_the_search": "Of 139 random reactions that were searched again, with 2.5 times the effort and other random starts, 0 of 263 species and 2 of 32 saddles came out over 4 kJ/mol lower. The largest fall in a barrier was 41 kJ/mol (13%). The reaction enthalpies moved by a mean of 0.1 kJ/mol (0.04%). That leaves out 1 whose repeat hadn't ended.", "products_less_reactants": {"enthalpy_at_298_K_kJ_per_mol": {"ωB97M-V": 308.6, "PBE0-D3(BJ)": 306.1, "r²SCAN-D4": 309.2, "ωB97M(2)": 335.5, "CCSD(T)": 322.8}, "agreement": "The 5 values agree on its sign. They span 29 kJ/mol, or 10% of ωB97M-V's.", "its_parts_kJ_per_mol": {"ωB97M-V electronic energy": 301.8, "spin–orbit shift": -0.1, "PBE0-D3(BJ) zero-point energy": 12.4, "heating to 298 K": -5.4}, "PBE0-D3(BJ)_entropy_at_298_K_J_per_mol_K": 78, "ωB97M-V_Gibbs_energy_at_1_bar_kJ_per_mol": {"298 K": 285, "500 K": 268, "700 K": 252}, "D3(BJ)_dispersion's_part_of_PBE0's_value_kJ_per_mol": 19.2}, "barrier": {"path": "One step, in the reactant's spin, in which one molecule of the co-reactant binds to the centre, and passes a hydrogen to the leaving ligand's donor atom. No other mechanism was searched, and one may be faster. Oxidative addition followed by reductive elimination, a common path on a centre with d electrons to spare, wasn't searched.", "search": "It's the lowest found in 24 tries with the learned potential OrbMol-v2, refined in PBE0-D3(BJ). It was followed downhill to both sides in PBE0-D3(BJ) too.", "check_against_measurements": "This kind of step is unchecked, as the check had no such case. A check on 9 measured activation energies (of β-hydride elimination from alkyls of B, Al and Ga, and of the decay of SiH4, Si2H6 and GeH4) missed its marks, as only 5 gave a saddle in PBE0. With ωB97M-V added for such saddles, 9 of the same cases give one, and ωB97M-V is off by a mean of 10 kJ/mol (6.3%), and most on Si2H6, whose saddle lies under its products. Its changes between like molecules are 83% off, and too few are clear for a verdict.", "notes": ["In enthalpy the saddle lies below the separate products, so parting those takes more than this barrier."], "from_the_separate_reactants_to_the_saddle_without_tunnelling": {"enthalpy_at_298_K_kJ_per_mol": {"ωB97M-V": 249.7, "PBE0-D3(BJ)": 225.5, "r²SCAN-D4": 225.0, "ωB97M(2)": 255.7, "CCSD(T)": 254.1}, "agreement": "The 5 values agree on its sign. They span 31 kJ/mol, or 12% of ωB97M-V's.", "its_parts_kJ_per_mol": {"ωB97M-V electronic energy": 252.3, "spin–orbit shift": -0.1, "PBE0-D3(BJ) zero-point energy": 3.2, "heating to 298 K": -5.6}, "PBE0-D3(BJ)_entropy_at_298_K_J_per_mol_K": -108, "ωB97M-V_Gibbs_energy_at_1_bar_kJ_per_mol": {"298 K": 282, "500 K": 306, "700 K": 331}, "D3(BJ)_dispersion's_part_of_PBE0's_value_kJ_per_mol": -9.2}, "saddle_in_PBE0-D3(BJ)": {"imaginary_wavenumber_cm⁻¹": 1322, "breaking": [{"bond": "H–H", "length_Å": 1.168, "order": 0.3}, {"bond": "Mo–C", "length_Å": 3.295, "order": 0.04}], "forming": [{"bond": "C–H", "length_Å": 1.302, "order": 0.46}, {"bond": "Mo–H", "length_Å": 1.847, "order": 0.37}], "moving_hydrogen's_intrinsic_charge_e": 0.22, "centre's_intrinsic_charge_e": 0.56, "atoms_Å": "Mo 0.000 0.000 0.000; C -3.211 -0.496 0.547; C -2.970 0.054 -0.768; C -3.597 1.283 -1.323; C -3.532 2.482 -0.384; C -1.997 -0.727 -1.378; C -1.687 -1.841 -0.514; C -2.456 -1.726 0.626; H -4.072 -0.265 1.159; H -3.122 1.525 -2.276; H -4.646 1.059 -1.548; H -4.038 2.275 0.560; H -4.011 3.350 -0.838; H -2.497 2.740 -0.155; H -1.636 -0.585 -2.387; H -1.033 -2.667 -0.755; H -2.435 -2.391 1.477; C 0.480 1.763 -0.664; O 0.759 2.807 -1.045; C 1.183 -0.793 -1.436; O 1.907 -1.194 -2.223; N 1.420 0.084 1.064; O 2.353 0.138 1.753; H -1.168 0.658 1.270; H -2.204 0.180 1.021"}}, "rates": {"method": "Transition-state theory for this one path, with no tunnelling or recrossing, for a free precursor molecule in 100 Pa of the co-reactant. It's capped where the step or its reverse would outrun the collisions of hard spheres 5 Å across. Oxidative addition followed by reductive elimination, a common path on a centre with d electrons to spare, wasn't searched. It's the forward rate alone, in the high-pressure limit, so a small molecule at a reactor's pressure can be far slower, and a surface far faster. The rates aren't checked against measurements, and an error of 10 kJ/mol changes one 8-fold at 300 °C. The methods share their entropies, whose error can be tenfold too, and isn't in the spread.", "200 °C": {"log10_of_the_rate_per_s": {"ωB97M-V": -23.4, "PBE0-D3(BJ)": -22.9, "r²SCAN-D4": -23.2, "ωB97M(2)": -26.1, "CCSD(T)": -24.7}, "spread_across_methods_in_powers_of_ten": 3.2, "in_ωB97M-V": {"set_by": "the saddle", "ΔH_kJ_per_mol": 247, "log10_of_the_prefactor_of_exp(−ΔH/RT)_per_s": 3.9}}, "300 °C": {"log10_of_the_rate_per_s": {"ωB97M-V": -18.6, "PBE0-D3(BJ)": -17.0, "r²SCAN-D4": -17.3, "ωB97M(2)": -19.7, "CCSD(T)": -19.0}, "spread_across_methods_in_powers_of_ten": 2.7, "in_ωB97M-V": {"set_by": "the saddle", "ΔH_kJ_per_mol": 247, "log10_of_the_prefactor_of_exp(−ΔH/RT)_per_s": 3.9}}, "400 °C": {"log10_of_the_rate_per_s": {"ωB97M-V": -15.3, "PBE0-D3(BJ)": -13.4, "r²SCAN-D4": -13.3, "ωB97M(2)": -15.7, "CCSD(T)": -15.6}, "spread_across_methods_in_powers_of_ten": 2.4, "in_ωB97M-V": {"set_by": "the saddle", "ΔH_kJ_per_mol": 246, "log10_of_the_prefactor_of_exp(−ΔH/RT)_per_s": 3.9}}}, "species": [{"species": "Mo(EtCp)(CO)2(NO)", "name": "dicarbonyl(ethylcyclopentadienyl)(nitrosyl)molybdenum", "formula": "C9H9MoNO3", "spin": "singlet", "spins_tried": ["singlet", "triplet", "quintet"], "starts_relaxed": {"by the learned potential": 46, "by DFT, until clearly higher": 10}, "in_PBE0-D3(BJ)": {"bonds_to_the_centre": [{"ligand": "EtCp", "count": 1, "binds": "by 5 of its 5 possible donor atoms", "distances_Å": {"Mo–C": [2.351, 2.352, 2.361, 2.366, 2.375]}, "sum_of_those_bonds'_orders": 1.09, "ligand's_intrinsic_charge_e": -0.3}, {"ligand": "CO", "count": 2, "distances_Å": {"Mo–C": 1.974}, "bond_order": 1.02, "relaxed_force_constant_N_per_m": 275, "ligand's_intrinsic_charge_e": -0.08}, {"ligand": "NO", "count": 1, "distances_Å": {"Mo–N": 1.801}, "bond_order": 1.5, "relaxed_force_constant_N_per_m": 520, "ligand's_intrinsic_charge_e": -0.15}], "angles_degrees": {"C–Mo–C": [88], "C–Mo–EtCp": [121, 122], "C–Mo–N": [91], "EtCp–Mo–N": [131]}, "centre's_charge_e": {"intrinsic": 0.6, "Bader": 1.44}, "dipole_moment_D": 4.1, "highest_filled_level_eV": -6.31, "orbital_gap_eV": 4.57, "zero_point_energy_kJ_per_mol": 437.1, "entropy_at_298_K_J_per_mol_K": 500, "strongest_harmonic_infrared_bands_[cm⁻¹,km/mol]": [[484, 62], [826, 54], [1827, 1339], [2044, 1158], [2110, 748]], "atoms_Å": "Mo 0.000 0.000 0.000; C -2.158 -0.231 0.941; C -2.334 0.088 -0.428; C -3.069 1.262 -0.995; C -3.085 2.491 -0.104; C -1.778 -0.986 -1.183; C -1.274 -1.957 -0.276; C -1.509 -1.492 1.035; H -2.470 0.378 1.775; H -2.642 1.510 -1.969; H -4.099 0.943 -1.192; H -3.575 2.289 0.850; H -3.628 3.305 -0.585; H -2.071 2.837 0.105; H -1.776 -1.060 -2.260; H -0.803 -2.890 -0.544; H -1.240 -2.001 1.948; C 0.312 1.632 -1.066; O 0.447 2.586 -1.684; C 1.588 -0.803 -0.864; O 2.495 -1.295 -1.357; N 1.005 0.637 1.351; O 1.613 1.035 2.258"}}, {"species": "H2", "name": "hydrogen", "formula": "H2", "smiles": "[H][H]", "spin": "singlet"}, {"species": "MoH(CO)2(NO)", "name": "dicarbonylhydrido(nitrosyl)molybdenum", "formula": "C2HMoNO3", "spin": "singlet", "spins_tried": ["singlet", "triplet", "quintet"], "starts_relaxed": {"by the learned potential": 30, "by DFT, until clearly higher": 20}, "in_PBE0-D3(BJ)": {"bonds_to_the_centre": [{"ligand": "H", "count": 1, "distances_Å": {"Mo–H": 1.668}, "bond_order": 0.89, "relaxed_force_constant_N_per_m": 222, "ligand's_intrinsic_charge_e": -0.13}, {"ligand": "CO", "count": 2, "distances_Å": {"Mo–C": 2.037}, "bond_order": 0.85, "relaxed_force_constant_N_per_m": 196, "ligand's_intrinsic_charge_e": -0.08}, {"ligand": "NO", "count": 1, "distances_Å": {"Mo–N": 1.748}, "bond_order": 1.8, "relaxed_force_constant_N_per_m": 617, "ligand's_intrinsic_charge_e": -0.09}], "angles_degrees": {"C–Mo–C": [166], "C–Mo–H": [83], "C–Mo–N": [90], "H–Mo–N": [93]}, "centre's_charge_e": {"intrinsic": 0.37, "Bader": 1.28}, "dipole_moment_D": 3.93, "highest_filled_level_eV": -6.33, "orbital_gap_eV": 3.57, "zero_point_energy_kJ_per_mol": 83.5, "entropy_at_298_K_J_per_mol_K": 369, "strongest_harmonic_infrared_bands_[cm⁻¹,km/mol]": [[389, 90], [1817, 1052], [1956, 110], [2065, 2445], [2148, 24]], "atoms_Å": "Mo 0.000 0.000 0.000; H -1.121 -1.167 -0.404; C 1.277 -1.248 -0.979; O 1.903 -2.060 -1.476; C -1.611 0.871 0.891; O -2.563 1.213 1.414; N 0.395 -0.791 1.508; O 0.650 -1.326 2.512"}}, {"species": "EtCpH", "name": "1-ethylcyclopentadiene", "formula": "C7H10", "smiles": "CCC1=CC=CC1", "spin": "singlet"}], "run_times": ["search over shapes, conformers and spins, with the learned potential OrbMol-v2, 4 runs (2 to 23 atoms): 10 to 284 s each on 4 vCPUs (AMD EPYC).", "PBE0-D3(BJ) relaxations and vibrations, in the DFT code (23 atoms): 1,857 s on 16 vCPUs (AMD EPYC).", "single points in four functionals, with PBE0's charges and bond orders, in the DFT code, 2 runs (23 to 25 atoms): 168 to 177 s each on 16 vCPUs (AMD EPYC).", "PBE0-D3(BJ) relaxations and vibrations, in the DFT code, 2 runs (2 to 8 atoms): 3 to 2,895 s each on 4 vCPUs (AMD EPYC).", "single points in four functionals, with PBE0's charges and bond orders, in the DFT code, 2 runs (2 to 8 atoms): 10 to 130 s each on 4 vCPUs (AMD EPYC).", "PBE0-D3(BJ) relaxations and vibrations, in the DFT code (17 atoms): 26 s on 8 vCPUs (AMD EPYC).", "single points in four functionals, with PBE0's charges and bond orders, in the DFT code (17 atoms): 40 s on 8 vCPUs (AMD EPYC).", "PBE0 single points without and with spin–orbit coupling, in the DFT code, 2 runs (23 to 25 atoms): 33 to 44 s each on 8 vCPUs (AMD EPYC, Intel Xeon).", "CCSD(T) in a triple-zeta basis, and MP2 in a quadruple-zeta one, in the DFT code, 2 runs (23 to 25 atoms): 57 to 82 s each on one H200.", "PBE0 single points without and with spin–orbit coupling, in the DFT code, 3 runs (2 to 17 atoms): 3 to 9 s each on 4 vCPUs (AMD EPYC).", "CCSD(T) in a triple-zeta basis, and MP2 in a quadruple-zeta one, in the DFT code (2 atoms): 3 s on 4 vCPUs (AMD EPYC).", "CCSD(T) in a triple-zeta basis, and MP2 in a quadruple-zeta one, in the DFT code, 2 runs (8 to 17 atoms): 48 to 94 s each on 16 vCPUs (AMD EPYC).", "search for the saddle point, with the learned potential OrbMol-v2 (25 atoms): 887 s on 4 vCPUs (AMD EPYC).", "PBE0-D3(BJ) saddle search and vibrations, in the DFT code (25 atoms): 627 s on 16 vCPUs (AMD EPYC)."]}